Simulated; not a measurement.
{"material": "amorphous SiO₂/largely crystalline HfO₂ with an oxide layer of 50% Al and 50% Mg", "family": "dipole layers between amorphous silica and largely crystalline hafnia", "design": {"dopant": "Al", "codopant": "Mg", "share": 50}, "added_cations_1e14_per_cm2": {"Al": 3.63, "Mg": 3.63}, "method": "Learned potentials made this structure. NEP89 quenched the two films, and PET-MAD relaxed them, and then, with every mass set to 25 u, melted the middle of the stack at 5000 K, held it at 3200 K for 4.5 ps, cooled it to 1400 K in 9 ps and then to 100 K, and relaxed it. r²SCAN at 500 eV (PAW, Γ point, dipole correction) then relaxed it for up to 12 steps, towards 0.12 eV/Å. Atoms tagged 0 stayed where the potentials put them, and those tagged 2 moved as one body. The undoped stacks' and crystalline oxides' values were calculated beforehand in the DFT code, with the same PAW files. A threshold shift is the vacuum step of a blank, which is the same stack with a layer of HfO₂, less this stack's.", "check_against_measurements": "This method missed its check: for six elements, differences between mean shifts were 0.32 V off, where 0.25 was allowed and predicting no change gives 0.44. That supports a large change's direction, and not its size. The other quantities are unchecked. Measured with Al alone, in other stacks: +40 mV for each 10¹⁴/cm² (Suarez-Segovia et al., IEEE Electron Device Letters), and +0.12 V for 0.56 nm of its oxide (Zheng et al., IEEE Transactions on Electron Devices, 2022).", "limits": "There is no silicon channel, gate metal or fixed charge, and the layer was put at the interface by hand. The potentials have no explicit long-range electrostatics. PET-MAD's energies favour large dipoles more than r²SCAN's do, so it probably exaggerates differences between layers. The slab's free faces can set its gap. The melt's height is fixed by an assumed volume for each oxide, which the added thickness mostly repeats.", "note": "This is one small glass. Its step scatters from glass to glass by 0.6 to 1.2 V, depending on the layer, so only the mean of many is a prediction. A state's shares are as the DFT code divides it among the atoms, and another division would give other shares.", "zero_of_the_shifts": "The blank only adds HfO₂ to HfO₂, which should shift nothing, yet its vacuum step lies 0.26 ± 0.05 V from that of the stack with no layer, for an unknown cause. So the zero of these shifts is unsure by about that much, and those from the blank were mostly more negative than the measured ones.", "threshold_shift_of_all_cells_V": {"mean": -0.264, "standard_error": 0.083, "cells": 128, "mean_from_the_stack_with_no_layer": 0.0}, "r2SCAN": {"vacuum_step_hafnia_less_silica_eV": -0.306, "slab_gap_eV": 3.53, "highest_filled_state_shares": {"O": 0.95, "Si": 0.0, "Hf": 0.05, "Al": 0.0, "Mg": 0.0}, "lowest_empty_state_shares": {"O": 0.55, "Si": 0.44, "Hf": 0.0, "Al": 0.0, "Mg": 0.0}, "threshold_shift_V": -0.442, "largest_force_left_eV_per_angstrom": 0.077, "dopants": {"Al": {"effective_coordination_number": 4.14, "oxygen_bond_angstrom": 1.776, "share_of_its_oxygens_on_Si": 0.47, "share_of_its_oxygens_on_Hf": 0.53}, "Mg": {"effective_coordination_number": 4.49, "oxygen_bond_angstrom": 2.031, "share_of_its_oxygens_on_Si": 0.44, "share_of_its_oxygens_on_Hf": 0.62}}, "Si_O_Si_bridges": 42, "oxygens_on_one_Si": 12, "O_O_bonds": 0}, "structure_from_the_learned_potentials": {"cell_angstrom": [10.5, 10.5, 28.0], "elements": "O Si Si O Si Si O O O O O O O O Si Si O Si O O Si O Si O O O O O O O O O Si Si Si Si O Si O O O O O O O O O Si Si Si O O Si O Si Si Si O O Si O Si O O O O O O O O Si O O O O Hf O Hf Hf O O Hf O O Hf O O O O O O O O O Hf O O O O Hf Hf O Hf Hf Hf O O Hf O Hf O O Hf Hf Hf O Hf O Hf Hf O Hf O O O O O O O O O O O O Hf O O Hf O O Hf Hf O O Al O O Mg Mg O Al Al O O O O O Mg O Mg O Al", "tags": "001111010100100111101010100001111000001110011111100001000101111000001001212112212111211222221112121212211222212222211212111111122121111222211212111111111111111111", "positions_angstrom": [[3.792, 8.636, 7.59], [7.759, 6.128, 5.857], [9.601, 2.984, 9.384], [6.794, 8.235, 12.177], [0.433, 8.42, 8.961], [1.588, 9.374, 10.783], [2.529, 9.743, 5.661], [2.36, 4.807, 11.184], [0.84, 8.974, 7.464], [9.718, 7.298, 8.996], [9.82, 1.981, 7.992], [0.315, 0.647, 5.972], [1.755, 7.967, 9.841], [5.934, 2.507, 5.566], [5.158, 8.145, 8.331], [7.469, 9.52, 13.057], [7.041, 2.502, 12.835], [3.054, 1.109, 9.122], [4.564, 8.026, 14.717], [5.305, 6.587, 7.949], [4.641, 9.526, 14.016], [7.894, 6.068, 7.468], [3.952, 5.121, 11.314], [7.062, 10.428, 5.521], [6.255, 1.719, 10.405], [6.581, 5.103, 5.409], [7.075, 1.338, 7.718], [5.059, 8.904, 5.283], [7.426, 7.683, 5.448], [5.221, 8.409, 9.928], [4.401, 9.231, 12.381], [7.712, 0.142, 11.886], [7.559, 1.692, 11.518], [0.003, 4.905, 5.996], [1.467, 10.311, 6.745], [2.9, 5.617, 5.79], [6.392, 8.9, 7.588], [5.436, 4.038, 5.874], [4.745, 4.024, 12.055], [4.619, 6.677, 11.931], [8.691, 2.183, 10.471], [0.161, 3.307, 5.842], [8.515, 2.015, 5.67], [4.388, 5.191, 9.77], [1.362, 9.16, 12.322], [1.703, 2.578, 12.414], [0.515, 3.267, 10.069], [6.777, 5.332, 15.643], [6.039, 1.575, 8.878], [7.073, 1.446, 6.1], [10.377, 5.223, 7.594], [4.625, 1.343, 8.298], [3.629, 8.592, 5.954], [8.833, 4.484, 9.306], [6.535, 8.962, 5.949], [9.963, 1.967, 6.372], [4.356, 5.309, 8.214], [2.911, 2.488, 9.941], [9.2, 5.596, 5.274], [1.857, 3.259, 10.978], [2.784, 10.412, 10.191], [5.291, 8.187, 11.531], [0.165, 9.728, 9.927], [1.372, 5.433, 5.322], [4.016, 4.548, 5.203], [2.956, 5.472, 7.415], [5.168, 4.098, 7.489], [2.117, 0.875, 7.819], [7.929, 4.295, 14.824], [3.246, 7.139, 5.382], [9.157, 5.873, 8.447], [3.572, 10.492, 14.682], [4.33, 7.457, 22.797], [0.724, 3.89, 15.023], [0.832, 10.271, 22.752], [6.153, 10.368, 18.681], [0.955, 1.377, 15.246], [0.832, 3.652, 21.262], [4.332, 8.903, 21.275], [2.504, 4.181, 16.955], [6.084, 5.066, 20.781], [2.565, 5.347, 18.692], [0.8, 9.382, 15.562], [7.81, 9.086, 19.142], [4.331, 3.651, 21.265], [0.469, 6.666, 14.764], [7.832, 1.128, 18.907], [6.084, 10.316, 20.791], [0.831, 5.017, 22.737], [7.829, 10.271, 22.752], [7.834, 5.018, 22.738], [2.582, 5.065, 20.782], [7.794, 3.904, 19.143], [6.226, 10.001, 14.03], [0.923, 8.143, 17.256], [7.829, 2.213, 22.793], [9.773, 6.847, 17.188], [7.829, 7.458, 22.796], [6.134, 9.075, 17.087], [6.081, 6.313, 22.367], [7.813, 7.798, 17.226], [4.33, 2.211, 22.796], [0.832, 8.905, 21.278], [0.873, 2.796, 16.931], [7.927, 2.566, 17.505], [2.582, 2.537, 20.98], [9.582, 7.79, 20.986], [7.832, 8.904, 21.276], [9.58, 10.317, 20.796], [6.047, 5.275, 18.653], [6.081, 7.79, 20.984], [2.581, 10.318, 20.793], [9.581, 6.312, 22.368], [9.58, 1.07, 22.376], [2.581, 6.313, 22.367], [9.55, 4.081, 17.097], [9.689, 5.379, 18.693], [0.832, 2.213, 22.792], [9.464, 10.381, 18.708], [6.081, 1.066, 22.374], [0.88, 3.867, 19.01], [1.966, 5.502, 15.27], [5.863, 6.468, 16.893], [9.099, 9.41, 16.957], [10.004, 1.538, 17.692], [8.15, 1.662, 15.681], [5.763, 1.567, 17.648], [9.58, 2.538, 20.982], [4.336, 10.269, 22.749], [7.794, 6.413, 18.72], [4.332, 5.017, 22.738], [4.558, 9.154, 19.108], [0.946, 6.474, 18.921], [2.552, 1.505, 17.123], [4.348, 8.023, 17.416], [9.582, 5.065, 20.78], [6.08, 2.538, 20.981], [7.83, 3.652, 21.263], [2.582, 7.791, 20.985], [4.38, 3.898, 18.92], [4.193, 2.67, 17.08], [2.581, 1.068, 22.375], [0.596, 9.177, 18.943], [0.832, 7.457, 22.796], [0.72, 2.46, 13.836], [2.79, 9.235, 17.032], [3.1, 5.703, 13.793], [0.304, 8.479, 13.817], [9.552, 0.131, 15.371], [9.597, 2.163, 13.4], [4.592, 6.528, 13.818], [8.198, 2.666, 14.228], [7.856, 6.59, 15.567], [5.683, 5.349, 14.444], [8.849, 9.289, 13.863], [2.524, 6.728, 16.875], [4.284, 6.498, 18.847], [5.366, 3.432, 13.675], [4.487, 2.906, 15.257], [9.497, 5.468, 15.438], [6.525, 4.162, 16.894], [2.233, 0.066, 15.858]]}, "structure_after_r2SCAN": {"cell_angstrom": [10.5, 10.5, 28.0], "elements": "O Si Si O Si Si O O O O O O O O Si Si O Si O O Si O Si O O O O O O O O O Si Si Si Si O Si O O O O O O O O O Si Si Si O O Si O Si Si Si O O Si O Si O O O O O O O O Si O O O O Hf O Hf Hf O O Hf O O Hf O O O O O O O O O Hf O O O O Hf Hf O Hf Hf Hf O O Hf O Hf O O Hf Hf Hf O Hf O Hf Hf O Hf O O O O O O O O O O O O Hf O O Hf O O Hf Hf O O Al O O Mg Mg O Al Al O O O O O Mg O Mg O Al", "tags": "001111010100100111101010100001111000001110011111100001000101111000001001212112212111211222221112121212211222212222211212111111122121111222211212111111111111111111", "positions_angstrom": [[3.792, 8.636, 7.59], [7.759, 6.128, 5.857], [9.588, 2.972, 9.36], [7.152, 7.98, 11.923], [0.486, 8.386, 8.954], [1.794, 9.288, 10.691], [2.529, 9.743, 5.661], [2.355, 4.644, 11.247], [0.84, 8.974, 7.464], [9.744, 7.295, 8.997], [9.82, 1.981, 7.992], [0.315, 0.647, 5.972], [1.866, 7.905, 9.711], [5.934, 2.507, 5.566], [5.158, 8.145, 8.331], [7.892, 9.181, 12.827], [7.194, 2.111, 12.688], [3.097, 1.094, 9.065], [4.986, 7.695, 14.554], [5.305, 6.587, 7.949], [5.121, 9.241, 13.926], [7.894, 6.068, 7.468], [3.98, 4.967, 11.357], [7.062, 10.428, 5.521], [6.296, 1.108, 10.407], [6.581, 5.103, 5.409], [7.075, 1.338, 7.718], [5.059, 8.904, 5.283], [7.426, 7.683, 5.448], [5.325, 8.429, 9.888], [4.784, 9.052, 12.324], [8.121, -0.154, 11.705], [7.686, 1.335, 11.359], [0.003, 4.905, 5.996], [1.467, 10.311, 6.745], [2.9, 5.617, 5.79], [6.392, 8.9, 7.588], [5.436, 4.038, 5.874], [4.914, 3.738, 11.641], [5.022, 6.502, 11.78], [8.568, 2.107, 10.271], [0.161, 3.307, 5.842], [8.515, 2.015, 5.67], [4.179, 5.295, 9.761], [1.733, 8.978, 12.222], [1.989, 2.213, 12.177], [0.459, 3.174, 10.143], [7.212, 4.928, 15.261], [6.05, 1.304, 8.894], [7.073, 1.446, 6.1], [10.377, 5.223, 7.594], [4.625, 1.343, 8.298], [3.629, 8.592, 5.954], [8.859, 4.489, 9.315], [6.535, 8.962, 5.949], [9.963, 1.967, 6.372], [4.356, 5.309, 8.214], [2.895, 2.523, 9.73], [9.2, 5.596, 5.274], [1.902, 3.132, 10.879], [2.938, 10.372, 10.117], [5.6, 8.008, 11.413], [0.309, 9.669, 9.97], [1.372, 5.433, 5.322], [4.016, 4.548, 5.203], [2.956, 5.472, 7.415], [5.168, 4.098, 7.489], [2.117, 0.875, 7.819], [8.361, 3.927, 14.449], [3.246, 7.139, 5.382], [9.157, 5.873, 8.447], [4.094, 10.215, 14.63], [4.742, 6.969, 22.365], [1.094, 3.464, 14.68], [1.244, 9.783, 22.32], [6.549, 9.91, 18.258], [1.252, 0.918, 14.907], [1.244, 3.163, 20.83], [4.744, 8.415, 20.843], [2.86, 3.732, 16.566], [6.496, 4.578, 20.349], [3.006, 4.876, 18.279], [1.21, 8.932, 15.257], [8.21, 8.61, 18.72], [4.743, 3.162, 20.833], [0.97, 6.183, 14.361], [8.206, 0.651, 18.513], [6.496, 9.828, 20.359], [1.243, 4.529, 22.305], [8.241, 9.782, 22.32], [8.246, 4.53, 22.306], [2.994, 4.577, 20.35], [8.191, 3.442, 18.728], [6.718, 9.639, 13.894], [1.393, 7.642, 16.899], [8.241, 1.725, 22.361], [10.186, 6.413, 16.766], [8.241, 6.97, 22.364], [6.544, 8.626, 16.673], [6.493, 5.825, 21.935], [8.232, 7.374, 16.827], [4.742, 1.723, 22.364], [1.244, 8.416, 20.846], [1.221, 2.387, 16.61], [8.307, 2.097, 17.137], [2.994, 2.048, 20.548], [9.994, 7.302, 20.554], [8.243, 8.416, 20.844], [9.992, 9.829, 20.364], [6.472, 4.807, 18.237], [6.493, 7.302, 20.552], [2.993, 9.829, 20.361], [9.993, 5.823, 21.936], [9.992, 0.581, 21.944], [2.993, 5.824, 21.935], [9.934, 3.657, 16.71], [10.087, 4.946, 18.282], [1.243, 1.725, 22.36], [9.854, 9.915, 18.302], [6.493, 0.577, 21.942], [1.276, 3.397, 18.595], [2.442, 4.99, 14.822], [6.305, 6.01, 16.485], [9.441, 9.007, 16.545], [10.37, 1.103, 17.34], [8.549, 1.242, 15.318], [6.14, 1.106, 17.19], [9.992, 2.05, 20.55], [4.747, 9.781, 22.317], [8.211, 5.949, 18.3], [4.744, 4.528, 22.306], [4.979, 8.679, 18.686], [1.39, 6.01, 18.466], [2.885, 1.064, 16.798], [4.771, 7.564, 16.999], [9.994, 4.577, 20.348], [6.492, 2.049, 20.549], [8.242, 3.164, 20.831], [2.994, 7.303, 20.553], [4.78, 3.415, 18.465], [4.544, 2.208, 16.673], [2.993, 0.58, 21.943], [0.98, 8.698, 18.535], [1.243, 6.969, 22.364], [0.977, 2.021, 13.544], [3.184, 8.763, 16.715], [3.593, 5.364, 13.292], [0.692, 8.043, 13.552], [9.961, -0.283, 15.037], [9.87, 1.834, 13.003], [5.072, 6.248, 13.581], [8.51, 2.284, 13.915], [8.274, 6.208, 15.139], [6.103, 4.976, 14.069], [9.289, 8.873, 13.552], [2.993, 6.237, 16.387], [4.706, 6.019, 18.416], [5.57, 3.141, 13.271], [4.656, 2.709, 14.867], [9.931, 5.064, 15.049], [6.946, 3.714, 16.474], [2.591, -0.358, 15.593]]}, "run_times": ["melt and quench of 2 cells with the learned potential PET-MAD, 64 runs (162 atoms): 2,383 to 5,736 s each on 4 vCPUs (AMD EPYC, Intel Xeon).", "r²SCAN relaxation, 128 runs (162 atoms): 90 to 1,083 s each on 16 vCPUs (AMD EPYC, Intel Xeon).", "HSE06 single point, 4 runs (162 atoms): 473 to 665 s each on 16 vCPUs (AMD EPYC, Intel Xeon)."]}